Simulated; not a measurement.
{"formula": "TaMn2Pt8", "space_group": "C2/m", "property": "electric field gradients and quadrupole couplings", "method": {"name": "r²SCAN", "program": "dft", "known_error": "These runs use the DFT code's usual PAW data, as the ground state did."}, "notes": ["The gradients are for atoms at rest. Vzz is the tensor's principal value of largest size. A coupling is the size of eQVzz/h, for the isotope's tabulated quadrupole moment Q (Stone, IAEA, INDC(NDS)-0833, 2021). A site's number counts its element's sites in the structure's order.", "Spin–orbit coupling is left out, which can move the gradients at and beside Ta and Pt. In our tests it moved some heavy elements' by next to nothing, and Bi's in Bi₂Se₃ by over half.", "The gradients are those of the magnetic state, whose order, uneven filling of the orbitals or slight distortion can give a site a gradient or an asymmetry that the structure's symmetry forbids. Where it makes a site's atoms differ, the largest is given. An NQR line leaves out the hyperfine field of that order, which would split it.", "The remaining notes are on the crystal's structure and ground state.", "r²SCAN can give a metal moments that are too large, or that the real one lacks, and can choose the wrong order."], "caution": "Some of these results are doubtful; see the notes after them.", "structure": {"cell": {"a": 14.098, "b": 3.965, "c": 6.258, "beta": 106.39}, "sites": [["Ta", "2a", 0, 0, 0], ["Mn", "4i", 0.2765, 0, 0.3614], ["Pt", "4i", 0.0954, 0, 0.4479], ["Pt", "4i", 0.1819, 0, 0.9187], ["Pt", "4i", 0.3634, 0, 0.8168], ["Pt", "4i", 0.4537, 0, 0.2743]], "relaxed_in": "r²SCAN", "starting_structure": "a calculated one from the Alexandria database"}, "values": {"sites": {"Ta": {"Vzz_1e21_V_per_m2": 4.63, "asymmetry": 0.55, "isotope": "181Ta", "quadrupole_coupling_size_MHz": 355, "highest_NQR_line_MHz": 73.5}, "Mn": {"Vzz_1e21_V_per_m2": -1.35, "asymmetry": 0.75, "isotope": "55Mn", "quadrupole_coupling_size_MHz": 10.7, "highest_NQR_line_MHz": 2.96}, "Pt1": {"Vzz_1e21_V_per_m2": 7.61, "asymmetry": 0.6, "Vzz_axis": "at 47° to its shortest bond (to Mn)"}, "Pt2": {"Vzz_1e21_V_per_m2": 3.72, "asymmetry": 0.84, "Vzz_axis": "at 58° to its shortest bond (to Mn)"}, "Pt3": {"Vzz_1e21_V_per_m2": -12.8, "asymmetry": 0.65, "Vzz_axis": "at 46° to its shortest bond (to Pt)"}, "Pt4": {"Vzz_1e21_V_per_m2": -4.78, "asymmetry": 0.55, "Vzz_axis": "at 42° to its shortest bond (to Mn)"}}}, "ground_state": {"method": "r²SCAN", "program": "dft", "energy_above_hull_meV_per_atom": 90, "magnetic_order": "antiferromagnetic"}, "notes_on_the_results": {"notes": ["By Löwdin's projections in the DFT code, Pt1's d orbitals hold 9.05 electrons, and dxy + dx²−y² − (dxz + dyz)/2 − dz² is 0.00, with z along the axis of Vzz; Pt3's d orbitals hold 9.01 electrons, and dxy + dx²−y² − (dxz + dyz)/2 − dz² is −0.02, with z along the axis of Vzz; Pt4's d orbitals hold 8.98 electrons, and dxy + dx²−y² − (dxz + dyz)/2 − dz² is −0.03, with z along the axis of Vzz. These counts move charge from anions to cations, so they compare only between sites with like neighbours, and to about 0.03 electron. A positive imbalance makes Vzz more positive, but uneven p orbitals, which aren't counted, often outweigh it.", "The gradient at Pt1, Pt2, Pt3 and Pt4 is what is left of large parts that cancel.", "At Ta and Mn, a coarser mesh of k-points may change the gradient by up to a quarter, or by 0.04 × 10²¹ V/m² where it is small.", "We haven't compared a gradient at Pt1, Pt2, Pt3 and Pt4 with measurement, so the known error doesn't cover it.", "Where the asymmetry is near 1, Vzz's sign and axis say little."]}, "run_times": {"this_property": ["r²SCAN single point with electric field gradients (22 atoms, 576 k-points, spin-polarised): 3.6 min on 16 vCPUs (Intel Xeon).", "r²SCAN single point with electric field gradients on a coarser k-mesh as a check (22 atoms, 300 k-points, spin-polarised): 3.6 min on 16 vCPUs (Intel Xeon).", "r²SCAN single point (22 atoms, 320 k-points, spin-polarised): 3.7 min on 16 vCPUs (Intel Xeon).", "Together these used 2.9 vCPU-hours."]}}